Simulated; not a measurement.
{"formula": "Mg3TiPt2", "space_group": "Fd-3m", "property": "electric field gradients and quadrupole couplings", "method": {"name": "r²SCAN", "program": "dft", "known_error": "These runs use's own PAW data, which differ from the ground state's."}, "notes": ["The gradients are for atoms at rest. Vzz is the tensor's principal value of largest size. A coupling is the size of eQVzz/h, for the isotope's tabulated quadrupole moment Q (Stone, IAEA, INDC(NDS)-0833, 2021).", "Spin–orbit coupling is left out, which can move the gradients at and beside Pt. In our tests it moved some heavy elements' by next to nothing, and Bi's in Bi₂Se₃ by over half.", "We haven't compared a gradient at Pt with measurement, so the known error doesn't cover it."], "caution": "Some of these results are doubtful; see the notes after them.", "structure": {"origin_choice": 2, "cell": {"a": 11.963}, "sites": [["Mg", "48f", 0.4308, 0.125, 0.125], ["Ti", "16c", 0, 0, 0], ["Pt", "32e", 0.2138, 0.2138, 0.2138]], "relaxed_in": "r²SCAN", "starting_structure": "a guess, made by putting other elements into another crystal's structure, and relaxing or resizing it with learned potentials"}, "values": {"sites": {"Mg": {"Vzz_1e21_V_per_m2": -2.2, "asymmetry": 0.49, "isotope": "25Mg", "quadrupole_coupling_size_MHz": 10.6, "highest_NQR_line_MHz": 3.05}, "Ti": {"Vzz_1e21_V_per_m2": -4.76, "asymmetry": 0.0, "isotope": "49Ti", "quadrupole_coupling_size_MHz": 28.4, "highest_NQR_line_MHz": 6.09}, "Pt": {"Vzz_1e21_V_per_m2": -3.86, "asymmetry": 0.0, "Vzz_axis": "along ⟨111⟩"}}}, "ground_state": {"method": "r²SCAN", "program": "dft", "energy_above_hull_meV_per_atom": 0, "magnetic_order": "none"}, "notes_on_the_results": {"notes": ["Among the atoms of Pt, Vzz lies along 4 different directions.", "By Löwdin's projections in the DFT code, Pt's d orbitals hold 9.18 electrons, and dxy + dx²−y² − (dxz + dyz)/2 − dz² is −0.09, with z along the axis of Vzz. These counts move charge from anions to cations, so they compare only between sites with like neighbours, and to about 0.03 electron. A positive imbalance makes Vzz more positive, but uneven p orbitals, which aren't counted, often outweigh it.", "The gradient at Pt is what is left of large parts that cancel.", "At Mg and Ti, a coarser mesh of k-points may change the gradient by up to a quarter, or by 0.04 × 10²¹ V/m² where it is small."]}, "run_times": {"this_property": ["r²SCAN single point with electric field gradients (24 atoms, 432 k-points): 44 s on 4 vCPUs (Intel Xeon).", "r²SCAN single point with electric field gradients on a coarser k-mesh as a check (24 atoms, 6×6×6 k-mesh): 46 s on 4 vCPUs (Intel Xeon).", "r²SCAN single point (24 atoms, 6×6×6 k-mesh): 75 s on 4 vCPUs (Intel Xeon).", "Together these used 11 vCPU-minutes."]}}